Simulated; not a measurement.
{"formula": "BaZnSiO4", "space_group": "P6_3", "property": "elastic stiffness", "method": {"name": "r²SCAN, from the stresses under small strains with the atoms relaxed, at 0 K", "program": "dft", "known_error": "In our tests of r²SCAN on semiconductors and insulators without moments, the bulk modulus was typically 6% from the measured one (167 crystals), and the shear modulus 4%, mostly too high (57)."}, "notes": ["The remaining notes are on the crystal's structure and ground state.", "The gap in r²SCAN is typically 20 to 30% too narrow, by our tests."], "caution": "Some of these results are doubtful; see the notes after them.", "structure": {"cell": {"a": 9.097, "c": 8.727}, "sites": [["Ba", "2a", 0, 0, 0], ["Ba", "2b", "1/3", "2/3", 0.0291], ["Ba", "2b", "1/3", "2/3", 0.5301], ["Zn", "6c", 0.0107, 0.3299, 0.2171], ["Si", "6c", 0.0119, 0.3399, 0.8185], ["O", "6c", 0.0657, 0.3486, 0.9979], ["O", "6c", 0.0882, 0.2344, 0.7297], ["O", "6c", 0.0957, 0.5349, 0.757], ["O", "6c", 0.1945, 0.7616, 0.3009]], "relaxed_in": "r²SCAN", "starting_structure": "a calculated one from the Materials Project"}, "values": {"bulk_modulus_GPa": null, "shear_modulus_GPa": null, "young_modulus_GPa": null, "poisson_ratio": null, "elastically_stable": null, "elastic_constants_GPa": null, "density_g_per_cm3": 4.7}, "ground_state": {"method": "r²SCAN", "program": "dft", "energy_above_hull_meV_per_atom": 10, "magnetic_order": "none"}, "notes_on_the_results": {"notes": ["A strain of about 1% moves atoms by up to 0.55 Å, too far for the stresses to be taken as linear in it, so there are no reliable elastic constants. The crystal is very soft along that motion, or unstable. Atoms of the site O1, counting that element's sites in the structure's order, move furthest, one of them roughly along [210], under the strain ε₁ = +1%, ε₄ = +1.5% (x along a and y in the plane of a and b).", "A linear fit to the stresses all the same gives, in GPa, C₁₁ = 126, C₁₂ = 77.4, C₁₃ = 53.2, C₃₃ = 126, C₄₄ = 32.9 (atoms relaxed under strains of about 1%, x along a and y in the plane of a and b). Hill's mean of those gives a bulk modulus of 82.6 GPa and a shear modulus of 30.4 GPa. These numbers may be far off, and don't count as results."]}, "run_times": {"this_property": ["r²SCAN relaxation in a fixed cell for the elastic constants, 4 runs (42 atoms, 4×4×4 k-mesh): from 46 s (5 steps) to 6.1 min (10 steps) on 16 vCPUs (AMD EPYC), summing to 13 min."]}}